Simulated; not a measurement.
{"subject": "A step of wet etching: the Si–Si bond of SiH(OSiH₃)₂–SiH₃, attacked in water by ClO⁻, as an oxidant, with 3 further water molecules", "context": "The cluster is a free molecule that stands for one site of silicon's native oxide, with no lattice to hold it. The etchant is met in alkaline hypochlorite. Clusters and etchants are crossed systematically, so this needn't be a workable etch, and one step's rate isn't a film's etch rate.", "cluster_smiles": "[SiH3]O[SiH:1](O[SiH3])[SiH3:2]", "etchant_smiles": "[O-:3][Cl:4]", "numbered_atoms": "1 is the centre, 2 leaves it, and 3 or an atom like it attacks, and parts from 4. Protons on N, O, S and halogens are free to move, so the names are of the starting forms.", "total_charge": -1, "method": {"search": "A learned potential (OrbMol-v2), with a correction for the solvent that we fitted to DFT, searched at random for the complexes, intermediates and saddles, with protons passing directly or by way of the other molecules. It kept only paths on which the named etchant breaks the named bond, though a water may bind the centre too, and which leave the cluster's other bonds whole. So an attack by another of the molecules, on another bond or on a capping group may be faster. Most of that search ran on a quicker network that we taught to copy the potential, which then refined the lowest. All structures are closed shells, so no path by way of radicals, or of the solid's own electrons and holes, was searched.", "structures_and_vibrations": "B3LYP-D4 in PySCF, in a C-PCM continuum of water with SMD's radii (but at least 2 Å for metals), then converged the lowest candidates, followed each saddle downhill to both its ends by relaxations in short steps, and gave the vibrations, by differences of its forces. Its basis is def2-SVP on H to F, and def2-TZVP on heavier atoms without the main groups' f functions, with diffuse functions on N, chalcogens and halogens. Every structure, vibration and energy here is from DFT or beyond. ", "energies": "Final energies are single points by PySCF, in the def2-TZVPD basis with density fitting, in SMD's continuum of water at 25 °C, with SMD18's radii for Br and I and at least 2 Å for each metal. Elements past Kr have def2's scalar-relativistic core potentials, and there is no other relativity, no spin–orbit coupling and no counterpoise correction. The second continuum is C-PCM, with 1.2 times the van der Waals radii (1.32 Å for H, and at least 2.4 Å for metals) and no surface tensions. The values in a vacuum are on the same structures. There most ions with two or more negative charges don't bind their last electrons, which only the basis holds in. CCSD(T) is a composite estimate of its basis limit in a vacuum, with ωB97M-V's solvation energy added: Hartree–Fock in quadruple zeta, MP2's correlation extrapolated from triple and quadruple zeta (both by PySCF), and Psi4's DLPNO-CCSD(T) less its local MP2 in triple zeta, with its normal cut-offs, but for a tight one on pairs and looser ones on triples. The bases are jun-cc-pV(n+d)Z for H, B to F and Al to Cl, cc-pwCVnZ for the d block, and aug-cc-pwCVnZ less its highest diffuse shell for the heavier p block, with core potentials from Cu on. The d block's outer cores and the heavier p block's d shells are correlated, and other cores are frozen. On 14 small reactions of ours, the local approximation was 0.014 eV (0.6% of their mean size) from canonical CCSD(T) on average, and at most 0.04 eV (3%), and bound every complex a little too weakly.", "charges_and_bond_orders": "Charges, Wiberg's bond orders (both in intrinsic atomic orbitals) and frontier levels are ωB97M-V's in SMD. Atoms are numbered by their lines in that point's own structure, and angles are in degrees.", "free_energies": "A free energy adds to each method's energy the zero-point and thermal terms of a rigid rotor and harmonic oscillator, with Grimme's free-rotor entropy for soft modes, at 1 mol/L. Each state is the lowest arrangement that was found for it, with no symmetry number or entropy of conformers, so values are for one bond. Changes of conformer and of hydrogen bonds, the moves of protons away from an intermediate's centre or within the reactants' and products' complexes, and a metal's uptake of water are all taken to be fast.", "barriers_and_rates": "The barrier is the largest rise in free energy along the path, from the separate reactants, their complex, or any intermediate that is reached before that rise's top. B3LYP-D4, with estimated thermal terms, judges which minima off the path are so reached. But where such a minimum seemed deep enough to raise the barrier, and its way in lay within about 30 kJ/mol of that top, ωB97M-V at 25 °C settles it for all methods. Every method's barrier is along the path that is lowest by ωB97M-V, which needn't be its own lowest. Rates are Eyring's, with no tunnelling or recrossing. The continuum is that of pure water at 25 °C at every temperature, which is a rough stand-in for a hot or concentrated bath, and its own entropy is counted in the energy. Bringing molecules together costs a gas's entropy here, so a barrier from the separate reactants probably grows too fast with temperature, by roughly 15 kJ/mol in 100 K, and these rates give no reliable activation energy."}, "known_errors": "These calculations missed their check against measurements, in every method. On 31 measured rates of molecules in water, ωB97M-V's barriers are 13 kJ/mol (17%) off on average, which is over a hundredfold in rate. It orders 49 of 53 clearly different pairs of molecules' rates rightly, but its differences are about as far off as the measured ones are large. Against 19 etch rates of Si, Ge and their compounds, each taken as one site's barrier, it's 27 kJ/mol (30%) off, and orders only 16 of 21 clear pairs rightly, so it doesn't predict selectivities. Its 22 activation energies are 30 kJ/mol (51%) too low on average. No molecule tested an oxidation, fluoride's attack on Si, or any bond of Si or Ge but Si–O, and nothing tested HfO₂, ZrO₂, a low-k film or any III–V compound but AlN. For Si–Si and Si–H bonds, ωB97M-V's barriers are 4 kJ/mol (5%) off on average against five etch rates of silicon, in baths with no oxidant. The products' complex is the lowest oxidised form that was found, which may lie further steps beyond the last saddle. The search sought only the transfer of the oxidant's O, and not of its Cl, which may be much faster. In our own tests, three new searches in place of the one, with an earlier and less thorough way of following them up, moved 102 barriers by 4 kJ/mol (6%) on average, 13 of them by over 10, and by at most 26. Converging and vibrating the structures again in a triple-zeta basis on every atom moved 21 smaller cases' barriers by 1.2 kJ/mol (1.4%) on average, and by at most 4. The forces leave out the grid's response. Adding it, on a finer grid, moved 34 structures' free energies by 0.3 kJ/mol on average (0.4% of a typical barrier), and by at most 3.", "separate_reactants": {"about": "The zero of every level is the cluster alone at 1 mol/L, and the etchant together with its waters at 1 mol/L, each in the continuum.", "cluster": {"centre": "Si3", "centre's_charge": 1.24, "centre's_neighbours": [{"atoms": "Si3–Si4", "group": "SiH₃, which leaves", "length_ang": 2.351, "bond_order": 0.93, "charge": 0.31}, {"atoms": "Si3–O2", "group": "O(Si)", "length_ang": 1.641, "bond_order": 0.73, "charge": -1.01, "hydrogen_bonds_accepted": 0, "angle_from_the_leaving_atom": 110}, {"atoms": "Si3–O5", "group": "O(Si)", "length_ang": 1.641, "bond_order": 0.73, "charge": -1.01, "hydrogen_bonds_accepted": 0, "angle_from_the_leaving_atom": 110}, {"atoms": "Si3–H10", "group": "H", "length_ang": 1.479, "bond_order": 0.88, "charge": -0.18, "angle_from_the_leaving_atom": 114}], "highest_filled_eV": -9.711, "lowest_empty_eV": 0.897}, "etchant_with_its_waters": {"molecules": "OCl⁻ + 3 H₂O", "highest_filled_eV": -9.177, "imaginary_modes_counted_as_real_per_cm": ["35i"]}}, "mechanism": "oxidation in several steps", "lowest_path_found": [{"point": "the reactants' complex", "molecules": "Si₄H₁₀O₂ + OCl⁻ + 3 H₂O", "free_energy_at_25_C_kJ_per_mol": {"ωB97M-V": 32.2, "PBE0-D3(BJ)": 37.4, "r²SCAN-D4": 31.9, "LC-ωPBE-D3(BJ)": 37.7, "ωB97M-V in C-PCM": 31.0}, "energy_without_thermal_terms_by_ωB97M-V_kJ_per_mol": -41.9, "centre": "Si3", "centre's_charge": 1.22, "centre's_neighbours": [{"atoms": "Si3–Si6", "group": "SiH₃, which leaves", "length_ang": 2.337, "bond_order": 0.93, "charge": 0.33}, {"atoms": "Si3–O2", "group": "O(Si)", "length_ang": 1.649, "bond_order": 0.71, "charge": -1.01, "hydrogen_bonds_accepted": 0, "angle_from_the_leaving_atom": 113}, {"atoms": "Si3–O4", "group": "O(Si)", "length_ang": 1.666, "bond_order": 0.69, "charge": -1.02, "hydrogen_bonds_accepted": 0, "angle_from_the_leaving_atom": 107}, {"atoms": "Si3–H15", "group": "H", "length_ang": 1.475, "bond_order": 0.87, "charge": -0.18, "angle_from_the_leaving_atom": 117}]}, {"point": "saddle 1", "what": "Between the two ends of its descents, Si3–O7 forms.", "unstable_mode_per_cm": "35i", "that_mode_mostly_changes": ["Si3–O7"], "free_energy_at_25_C_kJ_per_mol": {"ωB97M-V": 35.3, "PBE0-D3(BJ)": 40.4, "r²SCAN-D4": 35.1, "LC-ωPBE-D3(BJ)": 41.2, "ωB97M-V in C-PCM": 33.0}, "energy_without_thermal_terms_by_ωB97M-V_kJ_per_mol": -39.7, "centre": "Si3", "centre's_charge": 1.21, "centre's_neighbours": [{"atoms": "Si3–Si6", "group": "SiH₃, which leaves", "length_ang": 2.338, "bond_order": 0.93, "charge": 0.32}, {"atoms": "Si3–O2", "group": "O(Si)", "length_ang": 1.649, "bond_order": 0.71, "charge": -1.0, "hydrogen_bonds_accepted": 0, "angle_from_the_leaving_atom": 115}, {"atoms": "Si3–O4", "group": "O(Si)", "length_ang": 1.689, "bond_order": 0.64, "charge": -1.03, "hydrogen_bonds_accepted": 0, "angle_from_the_leaving_atom": 104}, {"atoms": "Si3–O7", "group": "O(Cl)", "length_ang": 2.41, "bond_order": 0.17, "charge": -0.72, "hydrogen_bonds_accepted": 2, "angle_from_the_leaving_atom": 80}, {"atoms": "Si3–H15", "group": "H", "length_ang": 1.476, "bond_order": 0.86, "charge": -0.18, "angle_from_the_leaving_atom": 119}]}, {"point": "intermediate 1", "what": "an adduct", "molecules": "Si₄H₁₀O₃Cl⁻ + 3 H₂O", "free_energy_at_25_C_kJ_per_mol": {"ωB97M-V": 18.2, "PBE0-D3(BJ)": 23.1, "r²SCAN-D4": 11.6, "LC-ωPBE-D3(BJ)": 28.8, "ωB97M-V in C-PCM": 14.8}, "energy_without_thermal_terms_by_ωB97M-V_kJ_per_mol": -59.6, "centre": "Si3", "centre's_charge": 1.22, "centre's_neighbours": [{"atoms": "Si3–Si6", "group": "SiH₃, which leaves", "length_ang": 2.377, "bond_order": 0.85, "charge": 0.28}, {"atoms": "Si3–O2", "group": "O(Si)", "length_ang": 1.674, "bond_order": 0.67, "charge": -1.0, "hydrogen_bonds_accepted": 0, "angle_from_the_leaving_atom": 118}, {"atoms": "Si3–O4", "group": "O(Si)", "length_ang": 1.781, "bond_order": 0.5, "charge": -1.02, "hydrogen_bonds_accepted": 1, "angle_from_the_leaving_atom": 88}, {"atoms": "Si3–O7", "group": "O(Cl)", "length_ang": 1.86, "bond_order": 0.46, "charge": -0.71, "hydrogen_bonds_accepted": 1, "angle_from_the_leaving_atom": 82}, {"atoms": "Si3–H15", "group": "H", "length_ang": 1.484, "bond_order": 0.85, "charge": -0.21, "angle_from_the_leaving_atom": 128}]}, {"point": "saddle 2", "what": "Between the two ends of its descents, Si6–O7 forms, Si3–Si6 breaks and O7–Cl8 breaks.", "unstable_mode_per_cm": "288i", "that_mode_mostly_changes": ["O7–Cl8", "Si6–O7"], "free_energy_at_25_C_kJ_per_mol": {"ωB97M-V": 33.7, "PBE0-D3(BJ)": 30.4, "r²SCAN-D4": 7.3, "LC-ωPBE-D3(BJ)": 54.9, "ωB97M-V in C-PCM": 29.9}, "energy_without_thermal_terms_by_ωB97M-V_kJ_per_mol": -43.6, "centre": "Si3", "centre's_charge": 1.29, "centre's_neighbours": [{"atoms": "Si3–Si6", "group": "SiH₃, which leaves", "length_ang": 2.425, "bond_order": 0.74, "charge": 0.3}, {"atoms": "Si3–O2", "group": "O(Si)", "length_ang": 1.671, "bond_order": 0.67, "charge": -1.0, "hydrogen_bonds_accepted": 0, "angle_from_the_leaving_atom": 118}, {"atoms": "Si3–O4", "group": "O(Si)", "length_ang": 1.763, "bond_order": 0.52, "charge": -1.01, "hydrogen_bonds_accepted": 1, "angle_from_the_leaving_atom": 86}, {"atoms": "Si3–O7", "group": "O(Cl)", "length_ang": 1.786, "bond_order": 0.53, "charge": -0.68, "hydrogen_bonds_accepted": 1, "angle_from_the_leaving_atom": 76}, {"atoms": "Si3–H15", "group": "H", "length_ang": 1.482, "bond_order": 0.84, "charge": -0.22, "angle_from_the_leaving_atom": 130}], "other_changing_bonds": [{"atoms": "Si6–O7", "length_ang": 2.63, "bond_order": 0.12}, {"atoms": "O7–Cl8", "length_ang": 1.855, "bond_order": 0.83}]}, {"point": "the products' complex", "molecules": "Si₄H₁₀O₃ + Cl⁻ + 3 H₂O", "free_energy_at_25_C_kJ_per_mol": {"ωB97M-V": -499.3, "PBE0-D3(BJ)": -469.2, "r²SCAN-D4": -485.8, "LC-ωPBE-D3(BJ)": -483.2, "ωB97M-V in C-PCM": -505.5}, "energy_without_thermal_terms_by_ωB97M-V_kJ_per_mol": -587.1, "centre": "Si3", "centre's_charge": 1.69, "centre's_neighbours": [{"atoms": "Si3–Si6", "group": "SiH₃(O), which leaves", "length_ang": 3.148, "bond_order": 0, "charge": 1.03}, {"atoms": "Si3–O2", "group": "O(Si)", "length_ang": 1.62, "bond_order": 0.74, "charge": -1.01, "hydrogen_bonds_accepted": 0}, {"atoms": "Si3–O4", "group": "O(Si)", "length_ang": 1.638, "bond_order": 0.71, "charge": -1.01, "hydrogen_bonds_accepted": 1}, {"atoms": "Si3–O7", "group": "O(Si)", "length_ang": 1.619, "bond_order": 0.75, "charge": -1.01, "hydrogen_bonds_accepted": 0}, {"atoms": "Si3–H15", "group": "H", "length_ang": 1.469, "bond_order": 0.84, "charge": -0.21}]}], "barrier": {"at_25_C_kJ_per_mol": {"ωB97M-V": 35.3, "PBE0-D3(BJ)": 40.4, "r²SCAN-D4": 35.1, "LC-ωPBE-D3(BJ)": 54.9, "ωB97M-V in C-PCM": 33.0}, "range_over_the_methods_kJ_per_mol": 21.9, "that_range_as_percent_of_ωB97M-V's_barrier": 62, "by_ωB97M-V_it_runs": "from the separate reactants to saddle 1", "its_parts_by_ωB97M-V_kJ_per_mol": {"energy_in_a_vacuum": -92.9, "the_continuum": 53.2, "zero_point_energy": 12.1, "thermal_enthalpy": -3.9, "minus_T_times_entropy": 66.7}, "the_same_rise_by_the_structures'_B3LYP-D4_kJ_per_mol": 42.3}, "rates": [{"celsius": 25, "barrier_by_ωB97M-V_kJ_per_mol": 35.3, "log10_of_the_rate_per_second_with_1_mol_per_L_of_etchant": {"ωB97M-V": 6.6, "PBE0-D3(BJ)": 5.7, "r²SCAN-D4": 6.6, "LC-ωPBE-D3(BJ)": 3.2, "ωB97M-V in C-PCM": 7.0}, "log10_of_the_dilute_rate_constant_from_the_separate_reactants_by_ωB97M-V_L_per_mol_s": 6.6}, {"celsius": 80, "barrier_by_ωB97M-V_kJ_per_mol": 46.9, "log10_of_the_rate_per_second_with_1_mol_per_L_of_etchant": {"ωB97M-V": 5.9, "PBE0-D3(BJ)": 5.2, "r²SCAN-D4": 6.0, "LC-ωPBE-D3(BJ)": 3.0, "ωB97M-V in C-PCM": 6.3}}], "net_reaction": {"about": "That bond's reaction with the neutral reagent, between separate molecules in the continuum with no explicit water, each at 1 mol/L but for water, which is pure. The path's own products may differ from these, as by taking up water. Against eight measured equilibria, ωB97M-V's net reactions are 28 kJ/mol (109%) too favourable for the four in which HF replaces a borate's OH, and 6 (47%) off on average for the rest.", "smiles": "OCl + [SiH3]O[SiH]([SiH3])O[SiH3] >> Cl + [SiH3]O[SiH](O[SiH3])O[SiH3]", "free_energy_at_25_C_kJ_per_mol": {"ωB97M-V": -467.6, "PBE0-D3(BJ)": -442.1, "r²SCAN-D4": -459.1, "LC-ωPBE-D3(BJ)": -459.5, "CCSD(T)": -471.4, "ωB97M-V in C-PCM": -471.8}, "energy_without_thermal_terms_by_ωB97M-V_kJ_per_mol": -475.6}, "other_saddles_or_held_points": {"about": "These are the structures' own B3LYP-D4 energies, with no thermal terms, above the reactants' complex. None is on the paths above.", "list": [{"between": ["an intermediate with the bond whole", "a side reaction's product"], "is_a_saddle": true, "energy_kJ_per_mol": 13.8, "changing_bonds_ang": ["Si–O 2.84", "Si–O 2.30"]}, {"between": ["the products' complex", "an intermediate with the bond whole"], "is_a_saddle": true, "energy_kJ_per_mol": 14.0, "changing_bonds_ang": ["Si–Si 2.40", "Si–O 2.65", "Si–O 1.84", "O–Cl 1.82"]}, {"between": ["the reactants' complex", "the products' complex"], "is_a_saddle": true, "energy_kJ_per_mol": 14.4, "changing_bonds_ang": ["Si–Si 2.35", "Si–O 2.34", "Si–O 2.85"]}]}, "starts_in_the_search": 8798, "series": ["SiH–SiH₃, with SiH₃ or OSiH₃ on the centre, in which what changes is the number of OSiH₃ groups on the centre", "SiH(OSiH₃)₂–SiH₃ with each etchant"], "structures_ang": {"the separate cluster": ["Si -0.130 -2.521 0.706", "O -0.187 -1.541 -0.617", "Si -0.222 -0.019 -1.230", "Si -2.047 1.151 -0.322", "O 1.175 0.759 -0.861", "Si 2.127 1.476 0.278", "H 1.213 -2.439 1.330", "H -1.158 -2.097 1.688", "H -0.397 -3.907 0.261", "H -0.267 -0.149 -2.703", "H -3.322 0.463 -0.657", "H -2.097 2.537 -0.858", "H -1.918 1.218 1.158", "H 3.106 2.340 -0.419", "H 1.288 2.294 1.187", "H 2.836 0.436 1.060"], "the reactants' complex": ["Si -0.448 2.573 1.219", "O -0.670 0.948 1.318", "Si -0.707 -0.458 0.458", "O -1.609 -1.491 1.405", "Si -2.990 -1.489 2.296", "Si -1.813 -0.236 -1.589", "O 1.014 0.751 -1.175", "Cl 1.061 2.125 -2.175", "O 3.079 0.786 0.464", "O 3.774 -1.762 -0.496", "O 1.915 -1.308 -2.552", "H -1.019 3.163 2.455", "H 0.990 2.916 1.148", "H -1.159 3.131 0.046", "H 0.616 -1.109 0.425", "H -2.744 -0.891 3.631", "H -3.436 -2.892 2.461", "H -4.052 -0.710 1.610", "H -3.204 -0.771 -1.493", "H -1.126 -1.016 -2.653", "H -1.923 1.179 -2.022", "H 2.273 0.824 -0.138", "H 2.719 0.820 1.363", "H 3.610 -0.901 -0.051", "H 3.143 -1.736 -1.250", "H 1.530 -0.517 -2.061", "H 1.175 -1.926 -2.645"], "saddle 1": ["Si -0.161 2.560 1.444", "O -0.303 0.936 1.320", "Si -0.574 -0.455 0.478", "O -1.265 -1.427 1.676", "Si -2.202 -1.162 2.996", "Si -2.244 -0.325 -1.152", "O 0.661 0.562 -1.324", "Cl 0.378 2.058 -2.086", "O 3.089 0.639 -0.253", "O 3.605 -1.750 -1.660", "O 1.218 -1.321 -3.096", "H 1.171 3.016 0.983", "H -1.222 3.245 0.667", "H -0.315 2.913 2.878", "H 0.646 -1.233 0.187", "H -3.316 -0.231 2.679", "H -1.407 -0.582 4.108", "H -2.766 -2.462 3.433", "H -3.535 -0.878 -0.649", "H -1.867 -1.122 -2.351", "H -2.512 1.069 -1.588", "H 2.155 0.654 -0.618", "H 2.980 0.549 0.705", "H 3.523 -0.949 -1.098", "H 2.789 -1.719 -2.207", "H 0.952 -0.596 -2.455", "H 0.522 -1.989 -3.017"], "intermediate 1": ["Si 3.165 1.463 0.889", "O 1.905 0.423 0.916", "Si 0.299 0.216 0.488", "O 0.513 -1.504 0.079", "Si 1.879 -2.380 -0.158", "Si -0.297 0.585 -1.783", "O -0.129 2.020 0.632", "Cl 0.073 2.781 2.191", "O -2.872 2.080 0.304", "O -3.810 -0.575 0.465", "O -1.954 -2.639 -0.050", "H 3.512 1.883 2.269", "H 4.337 0.768 0.299", "H 2.868 2.667 0.074", "H -0.587 -0.101 1.635", "H 2.624 -2.615 1.106", "H 1.478 -3.699 -0.711", "H 2.800 -1.729 -1.127", "H 0.868 0.151 -2.611", "H -1.438 -0.295 -2.164", "H -0.649 1.961 -2.228", "H -3.072 2.507 -0.543", "H -1.891 2.132 0.389", "H -3.402 0.312 0.366", "H -3.103 -1.228 0.267", "H -2.084 -2.910 -0.971", "H -1.035 -2.273 -0.024"], "saddle 2": ["Si 3.584 -0.151 -0.540", "O 2.118 -0.580 0.046", "Si 0.569 -0.027 0.338", "O -0.207 -1.557 -0.067", "Si 0.387 -2.885 -0.833", "Si -0.670 0.899 -1.530", "O 0.941 1.719 0.380", "Cl 2.135 2.334 1.659", "O -1.336 3.025 1.321", "O -3.088 0.983 2.161", "O -2.758 -1.528 0.918", "H 3.519 1.116 -1.309", "H 4.560 -0.001 0.568", "H 4.057 -1.231 -1.442", "H 0.198 -0.105 1.771", "H 1.361 -3.623 0.012", "H -0.761 -3.783 -1.119", "H 1.045 -2.536 -2.117", "H -0.574 2.335 -1.904", "H -0.211 0.114 -2.714", "H -2.116 0.599 -1.337", "H -0.506 2.637 0.960", "H -1.678 3.591 0.613", "H -2.915 0.144 1.680", "H -2.457 1.642 1.797", "H -3.348 -1.548 0.150", "H -1.849 -1.583 0.536"], "the products' complex": ["Si 2.146 -1.956 0.641", "O 2.265 -0.406 0.098", "Si 1.680 1.056 -0.282", "O 0.359 1.406 0.622", "Si -0.105 1.633 2.197", "Si 1.190 0.426 -3.327", "O 1.250 1.138 -1.841", "Cl -0.904 -1.764 -1.367", "O -2.036 1.119 -1.071", "O -2.044 -1.952 1.515", "O -3.611 0.367 1.158", "H 0.947 -2.122 1.490", "H 3.356 -2.218 1.461", "H 2.127 -2.899 -0.498", "H 2.723 2.054 -0.013", "H 1.014 2.248 2.952", "H -1.276 2.535 2.197", "H -0.454 0.330 2.803", "H 1.757 -0.940 -3.281", "H 2.012 1.256 -4.244", "H -0.202 0.410 -3.820", "H -1.269 1.501 -0.609", "H -1.734 0.195 -1.251", "H -1.305 -1.746 2.109", "H -1.642 -1.932 0.610", "H -3.112 -0.451 1.375", "H -3.132 0.715 0.374"]}, "run_times": ["search by a learned potential (OrbMol-v2) plus a model of solvation (27 atoms): 625 s on 32 vCPUs (AMD EPYC).", "convergence of saddles, with the descents to their ends, by B3LYP-D4 in C-PCM water, in PySCF, 5 runs (27 atoms): 837 to 1,599 s each on 16 vCPUs (AMD EPYC, Intel Xeon).", "relaxation of the lowest candidates by B3LYP-D4 in C-PCM water, in PySCF, 3 runs (27 atoms): 499 to 781 s each on 16 vCPUs (AMD EPYC, Intel Xeon).", "vibrations by B3LYP-D4 in C-PCM water, in PySCF, 5 runs (27 atoms): 674 to 963 s each on 32 vCPUs (AMD EPYC, Intel Xeon).", "def2-TZVPD single points in PySCF, in four functionals in SMD water, and in ωB97M-V also in C-PCM and a vacuum, 11 runs (2 to 27 atoms): 9 to 1,397 s each on 4 vCPUs (AMD EPYC).", "search by a learned potential (OrbMol-v2) plus a model of solvation, 3 runs (11 to 17 atoms): 148 to 221 s each on 16 vCPUs (AMD EPYC).", "relaxation of the lowest candidates by B3LYP-D4 in C-PCM water, in PySCF, 4 runs (2 to 16 atoms): 16 to 212 s each on 4 vCPUs (AMD EPYC, Intel Xeon).", "vibrations by B3LYP-D4 in C-PCM water, in PySCF, 2 runs (16 to 17 atoms): 169 to 191 s each on 16 vCPUs (AMD EPYC).", "vibrations by B3LYP-D4 in C-PCM water, in PySCF, 3 runs (2 to 11 atoms): 7 to 135 s each on 4 vCPUs (AMD EPYC).", "search by a learned potential (OrbMol-v2) plus a model of solvation, 2 runs (2 to 3 atoms): 9 to 51 s each on 4 vCPUs (AMD EPYC).", "relaxation of the lowest candidates by B3LYP-D4 in C-PCM water, in PySCF (17 atoms): 175 s on 8 vCPUs (AMD EPYC)."]}